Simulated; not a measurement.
{"formula": "Zr8Co2Ru", "space_group": "C2/m", "property": "electric field gradients and quadrupole couplings", "method": {"name": "r²SCAN", "program": "dft", "known_error": "In our tests on 74 crystals, 83 quadrupole couplings of various elements lay typically 10% from the measured ones, and within 25% four times in five, though small ones can be far off."}, "notes": ["The gradients are for atoms at rest. Vzz is the tensor's principal value of largest size. A coupling is the size of eQVzz/h, for the isotope's tabulated quadrupole moment Q (Stone, IAEA, INDC(NDS)-0833, 2021). A site's number counts its element's sites in the structure's order.", "The remaining notes are on the crystal's structure and ground state.", "r²SCAN puts the magnetic metals Cr, Fe and Co too low in energy beside many of their compounds, so one that has been made can seem unstable, most of all where that element is among its competing phases."], "caution": "Some of these results are doubtful; see the notes after them.", "structure": {"cell": {"a": 16.52, "b": 4.658, "c": 6.002, "beta": 109.86}, "sites": [["Zr", "4i", 0.0922, 0, 0.4763], ["Zr", "4i", 0.1766, 0, 0.0116], ["Zr", "4i", 0.3017, 0, 0.6554], ["Zr", "4i", 0.4682, 0, 0.2204], ["Co", "4i", 0.3296, 0, 0.2618], ["Ru", "2a", 0, 0, 0]], "relaxed_in": "r²SCAN", "starting_structure": "a calculated one from the Alexandria database"}, "values": {"sites": {"Zr1": {"Vzz_1e21_V_per_m2": -3.22, "asymmetry": 0.66, "isotope": "91Zr", "quadrupole_coupling_size_MHz": 13.7, "highest_NQR_line_MHz": 3.83}, "Zr2": {"Vzz_1e21_V_per_m2": -7.44, "asymmetry": 0.34, "isotope": "91Zr", "quadrupole_coupling_size_MHz": 31.7, "highest_NQR_line_MHz": 9.3}, "Zr3": {"Vzz_1e21_V_per_m2": -5.83, "asymmetry": 0.8, "isotope": "91Zr", "quadrupole_coupling_size_MHz": 24.8, "highest_NQR_line_MHz": 6.79}, "Zr4": {"Vzz_1e21_V_per_m2": -3.06, "asymmetry": 0.74, "isotope": "91Zr", "quadrupole_coupling_size_MHz": 13.0, "highest_NQR_line_MHz": 3.59}, "Co": {"Vzz_1e21_V_per_m2": 5.09, "asymmetry": 0.45, "Vzz_axis": "along a (towards a neighbouring Zr)", "isotope": "59Co", "quadrupole_coupling_size_MHz": 51.7, "highest_NQR_line_MHz": 10.8}, "Ru": {"Vzz_1e21_V_per_m2": -3.14, "asymmetry": 0.38, "isotope": "101Ru", "quadrupole_coupling_size_MHz": 34.9, "highest_NQR_line_MHz": 10.2}}}, "ground_state": {"method": "r²SCAN", "program": "dft", "energy_above_hull_meV_per_atom": 73, "magnetic_order": "none"}, "notes_on_the_results": {"notes": ["By Löwdin's projections, Co's d orbitals hold 7.90 electrons, and dxy + dx²−y² − (dxz + dyz)/2 − dz² is −0.01, with z along the axis of Vzz. These counts move charge from anions to cations, so they compare only between sites with like neighbours, and to about 0.03 electron. A positive imbalance makes Vzz more positive, but uneven p orbitals, which aren't counted, often outweigh it.", "At Zr1, Zr2, Zr3, Zr4 and Ru, a coarser mesh of k-points may change the gradient by up to a quarter, or by 0.04 × 10²¹ V/m² where it is small."]}, "run_times": {"this_property": ["r²SCAN single point with electric field gradients, 2 runs (11 atoms): 14 s (432 k-points) and 26 s (960 k-points) on 16 vCPUs (AMD EPYC).", "r²SCAN single point (11 atoms, 432 k-points): 35 s on 16 vCPUs (Intel Xeon).", "Together these used 20 vCPU-minutes."]}}